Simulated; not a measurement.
{"series": "One layer on PtSe₂, antiparallel, on a common lattice", "what_changes": "the upper layer", "about": "These values are gathered from the members' own records, and the series may have further members that aren't given here. A pair of members is compared in the methods that have both. The methods disagree on it if two put it in opposite orders, each by more than any stated margin, and it's otherwise too close to tell if one is within that margin. Signs are counted likewise. A percentage is null where the mean size is within the margin. Agreement between methods doesn't show that they're right.", "quantities": [{"quantity": "the size of the change in the potential's step between the two hollow stackings, in mV", "methods_and_checks": ["Plane-wave PAW DFT in VASP, for free-standing layers with static nuclei, each in its method's own structure. Any values in HSE06 or the RPA are instead single points on the r²SCAN+rVV10 structures. Each layer's type of structure is assumed, and it may never have been made in that form. r²SCAN+rVV10's steps are 10% off measured ones in bilayers and 20% in thicker stacks, for BN and dichalcogenides. It puts MoS₂'s above those of WS₂, MoSe₂ and WSe₂, where the one study of all four puts it lowest. Barriers, binding energies and gaps weren't checked against measurements, and the one wall's width that was is 51% too large. "], "members": [{"member": "CdI₂-type ZnBr₂", "r²SCAN+rVV10": 72.6, "LDA": 130.8, "HSE06-D3(BJ)": 64.0}, {"member": "GaSe-type AlSe", "r²SCAN+rVV10": 72.3, "LDA": 116.8, "HSE06-D3(BJ)": 68.6}, {"member": "GaSe-type GaInS₂ (S–Ga–In–S from the bottom)", "r²SCAN+rVV10": 81.4, "LDA": 133.2, "HSE06-D3(BJ)": 69.2}, {"member": "GaSe-type GaInS₂ (S–In–Ga–S from the bottom)", "r²SCAN+rVV10": 63.9, "LDA": 113.0, "HSE06-D3(BJ)": 59.5}, {"member": "GaSe-type Ga₂SSe (Se–Ga–Ga–S from the bottom)", "note": "Its own record lists a doubt.", "r²SCAN+rVV10": 95.7, "LDA": 156.2, "HSE06-D3(BJ)": 90.5}, {"member": "GaSe-type Ga₂SSe (S–Ga–Ga–Se from the bottom)", "r²SCAN+rVV10": 78.2, "LDA": 129.7, "HSE06-D3(BJ)": 66.9}, {"member": "MgCl₂", "r²SCAN+rVV10": 25.7, "LDA": 53.2, "HSE06-D3(BJ)": 20.9}, {"member": "PtSSe (Se–Pt–S from the bottom)", "r²SCAN+rVV10": 157.7, "LDA": 223.7, "HSE06-D3(BJ)": 163.7}, {"member": "PtSSe (S–Pt–Se from the bottom)", "r²SCAN+rVV10": 178.5, "LDA": 235.7, "HSE06-D3(BJ)": 186.7}, {"member": "PtSe₂", "r²SCAN+rVV10": 161.2, "LDA": 219.3, "HSE06-D3(BJ)": 170.4}, {"member": "SnSSe (Se–Sn–S from the bottom)", "note": "In rev-vdW-DF2 with spin–orbit coupling and LDA a gap is under 0.15 eV, or closed. So small a gap is rough, since the k-mesh and the smearing can move it by a few hundredths of an eV or more. Its own record lists a doubt.", "r²SCAN+rVV10": 160.1, "LDA": 291.5, "HSE06-D3(BJ)": 142.6}, {"member": "SnSSe (S–Sn–Se from the bottom)", "note": "In rev-vdW-DF2, rev-vdW-DF2 with spin–orbit coupling, optB86b-vdW and LDA a gap is under 0.15 eV, or closed. So small a gap is rough, since the k-mesh and the smearing can move it by a few hundredths of an eV or more. Its own record lists a doubt.", "r²SCAN+rVV10": 184.1, "LDA": 261.8, "HSE06-D3(BJ)": 154.3}, {"member": "ZrSSe (Se–Zr–S from the bottom)", "note": "In rev-vdW-DF2 with spin–orbit coupling and LDA a gap is under 0.15 eV, or closed. So small a gap is rough, since the k-mesh and the smearing can move it by a few hundredths of an eV or more. Its own record lists a doubt.", "r²SCAN+rVV10": 138.6, "LDA": 207.4, "HSE06-D3(BJ)": 133.0}, {"member": "ZrSSe (S–Zr–Se from the bottom)", "r²SCAN+rVV10": 92.1, "LDA": 139.8, "HSE06-D3(BJ)": 79.2}], "agreement": {"margin": 1.0, "all methods": {"on_each_member's_sign": {"agree": 14, "disagree": 0}, "on_each_pair's_order": {"agree": 78, "disagree": 12, "too_close_to_tell": 1}}, "LDA against r²SCAN+rVV10": {"on_each_member's_sign": {"agree": 14, "disagree": 0}, "on_each_pair's_order": {"agree": 85, "disagree": 5, "too_close_to_tell": 1}, "mean_difference": 60.7, "mean_absolute_difference_as_percent_of_the_mean_size": 54.4, "mean_absolute_difference_in_changes_between_members_as_percent_of_their_mean_size": 39.4}, "HSE06-D3(BJ) against r²SCAN+rVV10": {"on_each_member's_sign": {"agree": 14, "disagree": 0}, "on_each_pair's_order": {"agree": 84, "disagree": 5, "too_close_to_tell": 2}, "mean_difference": -6.61, "mean_absolute_difference_as_percent_of_the_mean_size": 8.9, "mean_absolute_difference_in_changes_between_members_as_percent_of_their_mean_size": 20.1}}}, {"quantity": "the barrier to sliding out of the lower hollow, in meV per cell"}, {"quantity": "the binding energy, in meV/Å²"}, {"quantity": "the spacing in the lower hollow, in Å", "methods_and_checks": ["Plane-wave PAW DFT in VASP, for free-standing layers with static nuclei, each in its method's own structure. Any values in HSE06 or the RPA are instead single points on the r²SCAN+rVV10 structures. Each layer's type of structure is assumed, and it may never have been made in that form. r²SCAN+rVV10's steps are 10% off measured ones in bilayers and 20% in thicker stacks, for BN and dichalcogenides. It puts MoS₂'s above those of WS₂, MoSe₂ and WSe₂, where the one study of all four puts it lowest. Barriers, binding energies and gaps weren't checked against measurements, and the one wall's width that was is 51% too large. "], "members": [{"member": "CdI₂-type ZnBr₂", "r²SCAN+rVV10": 3.245, "LDA": 3.055}, {"member": "GaSe-type AlSe", "r²SCAN+rVV10": 3.221, "LDA": 2.986}, {"member": "GaSe-type GaInS₂ (S–Ga–In–S from the bottom)", "r²SCAN+rVV10": 3.106, "LDA": 2.861}, {"member": "GaSe-type GaInS₂ (S–In–Ga–S from the bottom)", "r²SCAN+rVV10": 3.088, "LDA": 2.779}, {"member": "GaSe-type Ga₂SSe (Se–Ga–Ga–S from the bottom)", "note": "Its own record lists a doubt.", "r²SCAN+rVV10": 3.204, "LDA": 2.952}, {"member": "GaSe-type Ga₂SSe (S–Ga–Ga–Se from the bottom)", "r²SCAN+rVV10": 3.131, "LDA": 2.891}, {"member": "MgCl₂", "r²SCAN+rVV10": 3.212, "LDA": 3.044}, {"member": "PtSSe (Se–Pt–S from the bottom)", "r²SCAN+rVV10": 3.032, "LDA": 2.699}, {"member": "PtSSe (S–Pt–Se from the bottom)", "r²SCAN+rVV10": 2.868, "LDA": 2.56}, {"member": "PtSe₂", "r²SCAN+rVV10": 2.977, "LDA": 2.65}, {"member": "SnSSe (Se–Sn–S from the bottom)", "note": "In rev-vdW-DF2 with spin–orbit coupling and LDA a gap is under 0.15 eV, or closed. So small a gap is rough, since the k-mesh and the smearing can move it by a few hundredths of an eV or more. Its own record lists a doubt.", "r²SCAN+rVV10": 3.146, "LDA": 2.864}, {"member": "SnSSe (S–Sn–Se from the bottom)", "note": "In rev-vdW-DF2, rev-vdW-DF2 with spin–orbit coupling, optB86b-vdW and LDA a gap is under 0.15 eV, or closed. So small a gap is rough, since the k-mesh and the smearing can move it by a few hundredths of an eV or more. Its own record lists a doubt.", "r²SCAN+rVV10": 3.04, "LDA": 2.743}, {"member": "ZrSSe (Se–Zr–S from the bottom)", "note": "In rev-vdW-DF2 with spin–orbit coupling and LDA a gap is under 0.15 eV, or closed. So small a gap is rough, since the k-mesh and the smearing can move it by a few hundredths of an eV or more. Its own record lists a doubt.", "r²SCAN+rVV10": 3.086, "LDA": 2.831}, {"member": "ZrSSe (S–Zr–Se from the bottom)", "r²SCAN+rVV10": 3.073, "LDA": 2.859}], "agreement": {"margin": 0.005, "all methods": {"on_each_member's_sign": {"agree": 14, "disagree": 0}, "on_each_pair's_order": {"agree": 83, "disagree": 4, "too_close_to_tell": 4}}, "LDA against r²SCAN+rVV10": {"on_each_member's_sign": {"agree": 14, "disagree": 0}, "on_each_pair's_order": {"agree": 83, "disagree": 4, "too_close_to_tell": 4}, "mean_difference": -0.261, "mean_absolute_difference_as_percent_of_the_mean_size": 8.4, "mean_absolute_difference_in_changes_between_members_as_percent_of_their_mean_size": 49.8}}}, {"quantity": "the gap in the hollow that is lower in r²SCAN+rVV10, in eV", "methods_and_checks": ["Plane-wave PAW DFT in VASP, for free-standing layers with static nuclei, each in its method's own structure. Any values in HSE06 or the RPA are instead single points on the r²SCAN+rVV10 structures. Each layer's type of structure is assumed, and it may never have been made in that form. r²SCAN+rVV10's steps are 10% off measured ones in bilayers and 20% in thicker stacks, for BN and dichalcogenides. It puts MoS₂'s above those of WS₂, MoSe₂ and WSe₂, where the one study of all four puts it lowest. Barriers, binding energies and gaps weren't checked against measurements, and the one wall's width that was is 51% too large. "], "members": [{"member": "CdI₂-type ZnBr₂", "r²SCAN+rVV10": 1.608, "LDA": 1.4, "HSE06": 1.958}, {"member": "GaSe-type AlSe", "r²SCAN+rVV10": 1.405, "LDA": 1.143, "HSE06": 1.826}, {"member": "GaSe-type GaInS₂ (S–Ga–In–S from the bottom)", "r²SCAN+rVV10": 1.498, "LDA": 1.18, "HSE06": 1.939}, {"member": "GaSe-type GaInS₂ (S–In–Ga–S from the bottom)", "r²SCAN+rVV10": 1.554, "LDA": 1.125, "HSE06": 1.959}, {"member": "GaSe-type Ga₂SSe (Se–Ga–Ga–S from the bottom)", "note": "Its own record lists a doubt.", "r²SCAN+rVV10": 1.385, "LDA": 1.047, "HSE06": 1.844}, {"member": "GaSe-type Ga₂SSe (S–Ga–Ga–Se from the bottom)", "r²SCAN+rVV10": 1.471, "LDA": 1.144, "HSE06": 1.939}, {"member": "MgCl₂", "r²SCAN+rVV10": 1.551, "LDA": 1.338, "HSE06": 1.903}, {"member": "PtSSe (Se–Pt–S from the bottom)", "r²SCAN+rVV10": 1.047, "LDA": 0.583, "HSE06": 1.45}, {"member": "PtSSe (S–Pt–Se from the bottom)", "r²SCAN+rVV10": 0.83, "LDA": 0.44, "HSE06": 1.236}, {"member": "PtSe₂", "r²SCAN+rVV10": 0.848, "LDA": 0.392, "HSE06": 1.224}, {"member": "SnSSe (Se–Sn–S from the bottom)", "note": "In rev-vdW-DF2 with spin–orbit coupling and LDA a gap is under 0.15 eV, or closed. So small a gap is rough, since the k-mesh and the smearing can move it by a few hundredths of an eV or more. Its own record lists a doubt.", "r²SCAN+rVV10": 0.867, "LDA": 0.439, "HSE06": 1.263}, {"member": "SnSSe (S–Sn–Se from the bottom)", "note": "In rev-vdW-DF2, rev-vdW-DF2 with spin–orbit coupling, optB86b-vdW and LDA a gap is under 0.15 eV, or closed. So small a gap is rough, since the k-mesh and the smearing can move it by a few hundredths of an eV or more. Its own record lists a doubt.", "r²SCAN+rVV10": 0.674, "LDA": 0.312, "HSE06": 1.043}, {"member": "ZrSSe (Se–Zr–S from the bottom)", "note": "In rev-vdW-DF2 with spin–orbit coupling and LDA a gap is under 0.15 eV, or closed. So small a gap is rough, since the k-mesh and the smearing can move it by a few hundredths of an eV or more. Its own record lists a doubt.", "r²SCAN+rVV10": 0.68, "LDA": 0.24, "HSE06": 1.056}, {"member": "ZrSSe (S–Zr–Se from the bottom)", "r²SCAN+rVV10": 0.775, "LDA": 0.381, "HSE06": 1.095}]}]}